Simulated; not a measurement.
{"formula": "SrSn2S3", "space_group": "P2_1/c", "property": "refractive index and optical absorption", "method": {"name": "r²SCAN+rVV10 by independent particles, moved to HSE06's gap, without excitons, local fields, phonons or spin–orbit coupling", "program": "dft", "known_error": "In our tests on 54 crystals with direct gaps over 1.2 eV, it missed the refractive index measured below the gap by 3% on average, while Abbe numbers were about a quarter too high, and absorption near the edge was often only half the measured."}, "notes": ["The onsets share the error of HSE06's gap. In our tests on 150 semiconductors to which it gave 1 to 4 eV, HSE06 missed the measured gap by 0.3 eV on average, and was up to about 1 eV too narrow in ionic ones.", "Coordinates of k are in the reciprocal axes of the conventional cell.", "The remaining notes are on the crystal's structure and ground state.", "The gap in r²SCAN+rVV10 is typically 20 to 30% too narrow, by our tests."], "caution": "Some of these results are doubtful; see the notes after them.", "structure": {"cell": {"a": 6.055, "b": 12.455, "c": 8.279, "beta": 84.02}, "sites": [["Sr", "4e", 0.2567, 0.0856, 0.3815], ["Sn", "4e", 0.2504, 0.7624, 0.8907], ["Sn", "4e", 0.2566, 0.084, 0.8879], ["S", "4e", 0.2436, 0.5757, 0.1576], ["S", "4e", 0.3255, 0.2417, 0.6437], ["S", "4e", 0.3164, 0.5867, 0.6318]], "relaxed_in": "r²SCAN+rVV10", "starting_structure": "a calculated one from the Alexandria database"}, "values": {"refractive_index_at_long_wavelengths": 3.08, "electronic_permittivity": 9.48, "refractive_index_at_589_nm": 3.93, "refractive_index_at_589_nm_by_polarisation": {"at 26° from a": 3.7, "at 20° from c": 3.96, "along b": 4.13}, "birefringence_at_long_wavelengths": 0.271, "birefringence_at_589_nm": 0.422, "abbe_number": null, "onset_of_direct_absorption_at_1_per_μm_eV": 1.69, "onset_above_band_gap_eV": 0.26, "onset_of_direct_absorption_at_10_per_μm_eV": 2.14, "direct_absorption_at_589_nm_per_μm": 8.2, "efficiency_of_an_ideal_solar_cell_0.5_μm_thick_by_direct_absorption_percent": 23.8}, "ground_state": {"method": "r²SCAN+rVV10", "program": "dft", "energy_above_hull_meV_per_atom": 52, "magnetic_order": "none"}, "notes_on_the_results": {"notes": ["Every transition is moved up by 0.29 eV, which makes the least direct gap 1.57 eV, as in HSE06. The band gap in HSE06 is 1.43 eV, and without phonons nothing is absorbed between the two.", "The transition across r²SCAN+rVV10's least direct gap, at the zone-boundary point k = (0.5, 0, 0), is weak: its Kane energy 2|p|²/m is 0.34 eV, as a mean over polarisations. The first transition at that point whose mean Kane energy is 1 eV or more lies 0.06 eV higher.", "Some polarisation reaches 1 per μm at 1.65 eV, and at 1.84 eV all of them do, a spread of 0.19 eV. The first polarisation lies nearly perpendicular to the ab plane and the last at 11° from a, 88° apart.", "Up to 9 eV, the mean ε₂, smoothed by 0.1 eV, has a peak of 12 at 4.2 eV.", "Light of 589 nm lies above the direct gap, so the index there is the real part of a complex one, which we haven't tested and which can change fast with the wavelength. The mean index rises by 0.0398 from 656 to 486 nm, for an Abbe number of 74.0, which doesn't count, since the crystal absorbs at or near those wavelengths.", "Sunlight (AM1.5G) offers 31.6 mA/cm² above the band gap of 1.43 eV, of which a film 500 nm thick on a mirror, with no reflection at its front, absorbs 23.0 by direct transitions. With only the radiative loss of a perfect absorber with that gap, a film's efficiency would be 23.8%.", "Spin–orbit coupling, which is left out, narrows the least direct gap by 0.05 eV, and may move the onsets by as much."]}, "run_times": {"this_property": ["HSE06 single point with band energies (24 atoms, 24 k-points, bands at 4 k-points): 38 s on 32 vCPUs (AMD EPYC).", "r²SCAN+rVV10 single point with independent-particle optics (24 atoms, 36 k-points, 18-point k-mesh for the optics, 244 bands, k·p interpolation between the k-points): 59 s on 16 vCPUs (AMD EPYC).", "r²SCAN+rVV10 single point with independent-particle optics (24 atoms, 36 k-points, 1 k-point for the optics, 56 empty bands): 25 s on 16 vCPUs (AMD EPYC).", "Together these used 43 vCPU-minutes."]}}